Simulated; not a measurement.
{"formula": "Y2Au4Zn", "space_group": "C2/m", "property": "optical response and colour of a metal", "method": {"name": "r²SCAN", "program": "dft", "known_error": "In our tests on 21 metals, its reflectance near 633 nm missed the measured one by 4 percentage points in the median, but by 19 to 28 in copper, TiN and AuAl₂, and in an earlier test by 38 in VN."}, "notes": ["The spectrum is that of independent particles, without local fields or spin–orbit coupling. The free electrons' damping isn't calculated, but taken as 0.1 eV. The transitions between bands are smeared by 0.1 eV, and their lifetimes, which would smooth peaks and dips, are left out.", "A reflectance is a flat surface's at normal incidence, and the colour is that of its mirror reflection in daylight. They and ε are means over polarisations. The film is free-standing and has that mean ε, and the sunlight is AM1.5G. The sphere is far smaller than the wavelength, and a value for a range is a mean over photon energy.", "r²SCAN puts the filled d bands of Au too high, so any transitions from them begin too low, in a true metal by some tenths of an eV.", "The lowest plasmon is taken as the first energy at which ε₁ rises through zero with an ε₂ under 2, or under 5 if that zero is sharp. The strongest peak of energy loss can lie far higher. Over 8 eV ε₁ often grazes zero, so the plasmon can be many eV wide, and another zero could have counted. Its energy hasn't been tested against measurement."], "structure": {"cell": {"a": 8.635, "b": 5.078, "c": 7.795, "beta": 122.19}, "sites": [["Y", "4i", 0.4359, 0, 0.2165], ["Au", "4i", 0.1776, 0, 0.3838], ["Au", "4i", 0.2189, 0, 0.7686], ["Zn", "2a", 0, 0, 0]], "relaxed_in": "r²SCAN", "starting_structure": "a calculated one from the Alexandria database"}, "values": {"unscreened_plasma_energy_of_free_electrons_eV": 4.08, "least_unscreened_plasma_energy_over_polarisations_eV": 3.14, "polarisation_of_plasmon_and_onset": "in the direction in which the crystal conducts best", "lowest_plasmon_eV": 11.36, "interband_onset_eV": null, "reflectance_percent": {"450 nm": 46, "550 nm": 54, "633 nm": 54, "650 nm": 53}, "permittivity_at_633_nm": {"ε1": -0.61, "ε2": 20}, "interband_ε2": {"0.5 eV": 59, "0.75 eV": 28, "1 eV": 26, "1.25 eV": 24, "1.5 eV": 20, "2 eV": 20, "3 eV": 13, "5 eV": 6.6}, "plasmonic_quality_−ε1/ε2_at_633_nm": 0.03, "colour_CIELAB": {"L*": 78, "a*": -1, "b*": 7, "C*": 7}, "sunlight_absorbed_by_an_opaque_piece_percent": 43, "daylight_through_a_10_nm_film_percent": 28, "width_of_hyperbolic_range_eV": 0.0, "absorption_of_a_small_sphere_in_water_um2_per_um3": {"400 to 700 nm": 18, "700 to 1350 nm": 6.0}, "mean_interband_ε2_from_800_to_2500_nm": 28}, "ground_state": {"method": "r²SCAN", "program": "dft", "energy_above_hull_meV_per_atom": 88, "magnetic_order": "none"}, "notes_on_the_results": {"notes": ["The free electrons' plasma energy is 4.08 eV (4.9 at 18° from c, 4.0 at 14° from a and 3.1 along b). The plasmon is given for light polarised in the direction in which the crystal conducts best. With the transitions between bands, the lowest plasmon lies at 11.36 eV, where that polarisation's ε₁ rises through zero and ε₂, with the free electrons' part, is 1.2.", "For light polarised in the direction in which the crystal conducts best, the ε₂ of the transitions between bands is already over 1 at 0.3 eV, the lowest energy that is looked at, so no onset is given. A clear window, in which it stays under 1 just above the plasmon, is looked for only where the plasmon lies under 5 eV.", "At 633 nm, by axis, ε is −5.2 + 20i at 5° from c, 1.3 + 24i along b and 2.0 + 15i nearly perpendicular to the bc plane. Depending on the polarisation, the reflectance runs from 46 to 59%, a contrast of 12 points by the unrounded values.", "The absorption of a small sphere of it in water has no strong, clear peak between 0.5 and 5 eV, but rises to 62 μm² per μm³ by 5 eV. The sphere's plasmon needs ε₁ near −3.5 and a small ε₂.", "From 0.83 eV to 2.98 eV, ε₁ is negative for one polarisation and positive for another, and that is the widest of several such stretches. But to count as hyperbolic it has to be larger in size than ε₂ in both, and no such range is 0.05 eV wide. Within that stretch it comes nearest at 1.18 eV, where ε is −19 + 27i perpendicular to the ab plane and 8.9 + 24i along b."]}, "run_times": {"this_property": ["r²SCAN single point with independent-particle optics (7 atoms, 450 k-points, 108 bands, k·p interpolation between the k-points): 3.1 min on 4 vCPUs (Intel Xeon)."]}}